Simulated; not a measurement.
{"formula": "SrCaPdAg", "space_group": "Amm2", "property": "Bader charges", "method": {"name": "r²SCAN, with Bader's analysis of the density", "program": "our DFT code", "known_error": "In our tests on over 100 crystals, our DFT code's and VASP's mean charges of an element differed by 0.01 e in the median, and by about 0.3 e at most, in perchlorates, where our DFT code's match a calculation with all the electrons."}, "notes": ["A Bader charge is not an oxidation state: in a salt it's usually smaller, and in an alloy it also counts how the atoms share the space.", "Our own script averages the atoms' charges, and gives any maximum of the density on a bond between two like atoms of a non-metal or metalloid to those atoms.", "Electrons between the atoms, as in an electride, count as an atom's unless the density has a maximum there."], "values": {"mean_charges_e": {"Sr": 1.3, "Ca": 1.35, "Pd": -1.48, "Ag": -1.17}, "mean_basin_volumes_Å3": {"Sr": 21.0, "Ca": 16.3, "Pd": 36.4, "Ag": 34.7}}, "structure": {"cell": {"a": 4.558, "b": 4.198, "c": 11.329}, "sites": [["Sr", "2a", 0, 0, 0], ["Ca", "2b", 0.5, 0, 0.2811], ["Pd", "2a", 0, 0, 0.72], ["Ag", "2b", 0.5, 0, 0.5769]], "relaxed_in": "r²SCAN", "starting_structure": "a calculated one from the Alexandria database"}, "ground_state": {"method": "r²SCAN", "program": "our DFT code", "energy_above_hull_meV_per_atom": 22, "magnetic_order": "none"}, "run_times": {"this_property": ["Our DFT code, r²SCAN single point with Bader charges (4 atoms, 1,944 k-points): 56 s on 4 vCPUs (AMD EPYC)."]}}